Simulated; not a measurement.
{"formula": "Na8HfSb4", "space_group": "Fd-3m", "property": "refractive index and optical absorption", "method": {"name": "r²SCAN+rVV10 by independent particles, moved to HSE06's gap, without excitons, local fields, phonons or spin–orbit coupling", "program": "dft", "known_error": "In our tests on 54 crystals with direct gaps over 1.2 eV, it missed the refractive index measured below the gap by 3% on average, while Abbe numbers were about a quarter too high, and absorption near the edge was often only half the measured."}, "notes": ["If p, d or f levels of Sb form a band edge, spin–orbit coupling mixes them, which can brighten a weak or forbidden transition, though not one that parity forbids.", "The onsets share the error of HSE06's gap. In our tests on 150 semiconductors to which it gave 1 to 4 eV, HSE06 missed the measured gap by 0.3 eV on average, and was up to about 1 eV too narrow in ionic ones.", "The remaining notes are on the crystal's structure and ground state.", "The gap in r²SCAN+rVV10 is typically 20 to 30% too narrow, by our tests.", "With spin–orbit coupling a gap in r²SCAN+rVV10 is usually too narrow, so it needn't be nearer the real one than the gap without."], "caution": "Some of these results are doubtful; see the notes after them.", "structure": {"origin_choice": 2, "cell": {"a": 14.67}, "sites": [["Na", "16c", 0, 0, 0], ["Na", "48f", 0.4012, 0.125, 0.125], ["Hf", "8a", 0.125, 0.125, 0.125], ["Sb", "32e", 0.2345, 0.2345, 0.2345]], "relaxed_in": "r²SCAN+rVV10", "starting_structure": "a guess, made by putting other elements into another crystal's structure, and relaxing or resizing it with learned potentials"}, "values": {"refractive_index_at_long_wavelengths": 2.62, "electronic_permittivity": 6.89, "refractive_index_at_589_nm": 3.3, "abbe_number": null, "onset_of_direct_absorption_at_1_per_μm_eV": 2.21, "onset_above_band_gap_eV": 0.28, "onset_of_direct_absorption_at_10_per_μm_eV": 2.39, "direct_absorption_at_589_nm_per_μm": 0.49, "efficiency_of_an_ideal_solar_cell_0.5_μm_thick_by_direct_absorption_percent": 17.5}, "ground_state": {"method": "r²SCAN+rVV10", "program": "dft", "energy_above_hull_meV_per_atom": 0, "magnetic_order": "none"}, "notes_on_the_results": {"notes": ["Every transition is moved up by 0.20 eV, which makes the least direct gap 1.93 eV, as in HSE06. That is also its band gap.", "The transition across r²SCAN+rVV10's least direct gap, at Γ, is forbidden or nearly so: its Kane energy 2|p|²/m is under 0.01 eV. The first transition at that point whose mean Kane energy is 1 eV or more lies 0.41 eV higher.", "Up to 9 eV, the mean ε₂, smoothed by 0.1 eV, has peaks of 9.9 at 2.7 eV, 12 at 3.3 eV and 10 at 3.9 eV.", "Light of 589 nm lies above the direct gap, so the index there is the real part of a complex one, which we haven't tested and which can change fast with the wavelength. The index rises by 0.8736 from 656 to 486 nm, for an Abbe number of 2.6, which doesn't count, since the crystal absorbs at or near those wavelengths.", "Sunlight (AM1.5G) offers 16.2 mA/cm² above the band gap of 1.93 eV, of which a film 500 nm thick on a mirror, with no reflection at its front, absorbs 11.7. With only the radiative loss of a perfect absorber with that gap, a film's efficiency would be 17.5%.", "Spin–orbit coupling, which is left out, narrows the least direct gap by 0.21 eV, and may move the onsets by as much. The absorption at 589 nm could then be much stronger.", "The remaining notes are on the crystal's structure and ground state.", "The ground state's band edges weren't searched for again with spin–orbit coupling, so its gap with that may be too wide."]}, "run_times": {"this_property": ["HSE06 single point with band energies (26 atoms, 16 k-points, bands at 2 k-points): 33 s on 32 vCPUs (Intel Xeon).", "r²SCAN+rVV10 single point with independent-particle optics (26 atoms, 3×3×3 k-mesh, 306 bands, k·p interpolation between the k-points): 3.7 min on 4 vCPUs (Intel Xeon).", "r²SCAN+rVV10 single point with independent-particle optics (26 atoms, 3×3×3 k-mesh, 1 k-point for the optics, 59 empty bands): 95 s on 4 vCPUs (Intel Xeon).", "Together these used 39 vCPU-minutes."]}}